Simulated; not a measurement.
{"formula": "SrTa2O6", "space_group": "Pnma", "property": "core-level shift in X-ray photoemission", "of": {"line": "Sr 3d", "reference": "strontium, in space group 225"}, "method": {"name": "r²SCAN without spin–orbit coupling, with a core electron taken out of one atom in a supercell of 72 atoms, and the valence electrons relaxed (ΔSCF). Our own script subtracts the reference crystal's result", "program": "VASP 6.6.1, with our DFT code and pydefect 0.10.1 for a charged supercell's images", "known_error": "In our tests on 16 lines of oxides with a gap, 11 shifts were 0.4 to 1.5 eV above the measured ones, by 1.1 on average, and the others, which were Ti's and those of the narrow-gap Bi₂O₂Se, were up to 0.8 below them."}, "notes": ["The hole leaves the supercell charged. The screening part includes a correction of +0.46 eV for its periodic images, with the electrons' permittivity of 4.1 to 4.9 that our DFT code gives in r²SCAN.", "Counted from the valence band's top, as the known error's measurements of such crystals are too, a shift tells as much of that top as of the atom's charge. Counted from the Fermi level, as most spectra are, the line would lie higher by up to that top's real distance from the conduction band. The top is r²SCAN's, whose error differs between kinds of state, so a small shift between two crystals with unlike tops may be the functional's.", "A positive shift is a higher binding energy than the reference's. The initial-state part is from the level's depth in the ground state, and the screening part is positive where the hole is screened less well than in the reference. Satellites, vibrations and surfaces are left out.", "The level's depth is from the crystal's own cell, and the screening part from two runs of the supercell with the same settings, with the hole and without. There the hole's atom is a species of its own, and the others may have softer PAW files.", "The reference was calculated at its measured structure.", "The remaining notes are on the crystal's structure and ground state.", "In a wide-gap oxide of Ti, V, Nb, Ta, Mo or W, the gap in r²SCAN is typically 0 to 15% below the measured edge of absorption, by our tests."], "values": {"binding_energy_from_the_valence_band_top_eV": 130.71, "binding_energy_shift_eV": -3.49, "initial_state_part_eV": -5.26, "screening_part_eV": 1.77, "counted_from": "the valence band's top", "reference_counted_from": "the Fermi level"}, "structure": {"cell": {"a": 11.044, "b": 7.639, "c": 5.625}, "sites": [["Sr", "4c", 0.0395, 0.25, 0.0378], ["Ta", "8d", 0.1425, 0.5043, 0.5355], ["O", "4c", 0.1459, 0.25, 0.4699], ["O", "4c", 0.3702, 0.25, 0.1384], ["O", "8d", 0.0242, 0.5336, 0.2819], ["O", "8d", 0.2135, 0.0488, 0.859]], "relaxed_in": "r²SCAN", "starting_structure": "a measured one from the Crystallography Open Database"}, "ground_state": {"method": "r²SCAN", "program": "our DFT code", "energy_above_hull_meV_per_atom": 0, "magnetic_order": "none"}, "run_times": {"this_property": ["Our DFT code, r²SCAN DFPT permittivity and Born charges with their ground state (36 atoms, 24 k-points, 96-point k-mesh for the field's response in a reduced basis): 3.8 min on 16 vCPUs (AMD EPYC).", "pydefect, image-charge correction: 2 s on 4 vCPUs (AMD EPYC).", "Its runs, timed or not, include those on its reference."]}}